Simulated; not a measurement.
{"material": "A free film of monoclinic (P2₁/c) HfO2 with (001) faces, 6 layers of cations thick, in a 2×1 cell, at its crystal's own lattice, bare, doped with 1 × (2 Sc for Hf and 1 O vacancy) in the cell", "series": ["A free film of HfO2, 6 layers of cations thick, with 4 in each, at its crystal's own lattice, doped with 1 × (2 Sc for Hf and 1 O vacancy) in the cell. What changes is the phase and its face.", "A free film of monoclinic (P2₁/c) HfO2 with (001) faces, 6 layers of cations thick, in a 2×1 cell, at its crystal's own lattice, bare, doped with 1 × (a dopant's neutral group) in the cell. What changes is the dopant.", "A free film of a compound in the phase monoclinic (P2₁/c) with (001) faces, 6 layers of cations thick, in a 2×1 cell, at its crystal's own lattice, bare, doped with 1 × (2 Sc for the host's cation and 1 O vacancy) in the cell. What changes is the compound."], "method": "Plane-wave PAW DFT in VASP 6.6.1, with static nuclei and a 600 eV cutoff, on a neutral periodic film of Hf22Sc2O47 with 14 Å of vacuum and a dipole correction. It was cut from the crystal's r²SCAN+rVV10 structure (indexed on a cell of 5.087, 5.183 and 5.249 Å at 90.0°, 99.3° and 90.0°), with a face of 10.174 × 5.183 Å at 90.0°. Energies are on a 1×2 k-mesh that is shifted off Γ. Levels are on a 1×2 one with Γ, which can miss a band's edge, and so are HSE06's energies, as differences from r²SCAN+rVV10's. One-shot HSE06 is HSE06's energy and levels on r²SCAN+rVV10's orbitals, without self-consistency. There is no vibrational energy, substrate or electrode. The cell has 24 cation sites, 4 in each layer, so the dopants aren't dilute. At each depth the learned potential PET-MAD, with an electrostatic term of ours, searched their sites and surroundings, from the undoped film's r²SCAN+rVV10 structure. The dopants stay in the named layers of cations, or for an anion beside them, and anything that only balances their charge may lie about a layer further. The middle is only 2 layers under a face's, so it isn't the bulk. It is both central layers, which dopants may share, so the sign of the vacuum's step there can depend on which the search took. r²SCAN+rVV10 relaxed the lowest few, with every atom free and steps from PET-MAD, and the other functionals' values are single points on the lowest that keeps the phase, or failing that the lowest. For the solution energy the undoped film takes up 2 cations of bixbyite Sc2O3 and gives off 2 cations of monoclinic HfO2. By our own mark, a doped film keeps its phase if the bonds of the half of its cations that lie furthest from the dopants are, as vectors, within 0.16 Å of the undoped film's on average.", "known_errors": ["r²SCAN+rVV10's segregation energies, against 4 estimated from annealed surfaces (Y in ZrO2 and Al2O3, Ca in MgO and Mg in Al2O3): 143% off on average (our mark is 50%), and 3 are too large in size; 4 of 4 have the right sign. This missed our marks. Their trends across dopants, and the solution energies, are unchecked.", "The crystals' ionisation energies in HSE06, one-shot or self-consistent, against 9 from photoemission on oxides and GaN: 7% off on average (our mark is 10%), and 3 are too large in size; the changes between them are 71% off (mark 50%), and 24 of 27 go the right way. This missed our marks.", "A search with twice the effort, from another seed, found a lower form, by over 0.05 eV a cell, in 3 of 35 of the dopants' depths that keep their phase. The largest gain was 1.05 eV a cell, or 70% of their mean solution energy.", "In PBEsol, Quantum ESPRESSO's energies for each area differ from VASP's by 1.1% on average, in 82 of our bare films.", "On average over the 348 of our bare HfO2 films that had both, one-shot HSE06 differs from self-consistent HSE06 by 0.3% in the energy for each area, +0.05 eV (+0.6%) in the ionisation energy and +0.13 eV (+2.5%) in the gap.", "Another code, our DFT code, with its own PAW files, puts the polar, antipolar and tetragonal crystals' r²SCAN+rVV10 energies over the monoclinic's within 2.1 meV per cation of VASP's, and within 3.5%.", "A dopant's own empty level may be further off. One-shot gaps are wider than self-consistent ones by 10% in TiO2, 32% in CeO2, and within 5% of them in our other compounds that had both.", "A doped film often has several nearly tied forms, and which is lowest can change the vacuum's step by 1 eV, or as much as its whole size."], "doubts": ["Some of these results are doubtful; see the notes after them."], "thickness_at_the_crystal's_density_nm": 1.55, "segregation_energy_eV_per_Sc": {"about": "The film's energy with the dopants there, over that with them in its middle.", "in the top layer": {"r²SCAN+rVV10": -0.977, "r²SCAN": -0.9, "PBEsol": -0.905, "LDA": -1.036, "one-shot HSE06": -0.861, "methods_agree_on_the_sign": "yes"}, "in the second layer": {"r²SCAN+rVV10": -0.538, "r²SCAN": -0.504, "PBEsol": -0.49, "LDA": -0.557, "one-shot HSE06": -0.541, "methods_agree_on_the_sign": "yes"}}, "about_the_edges": "Against the vacuum beside each face. The film's own edges are its last filled and first empty levels, wherever in the film they lie.", "the_undoped_film's_own_edges_eV": {"r²SCAN+rVV10": {"top": {"ionisation_energy": 7.4, "electron_affinity": 3.22}, "bottom": {"ionisation_energy": 7.4, "electron_affinity": 3.22}, "gap": 4.18}, "one-shot HSE06": {"top": {"ionisation_energy": 8.17, "electron_affinity": 2.78}, "bottom": {"ionisation_energy": 8.17, "electron_affinity": 2.78}, "gap": 5.39}}, "about_the_sites": "Coordinations are Hoppe's effective ones, with their weighted bond lengths, and charges are Bader's. A vacancy's place is the undoped film's O site that is left over when the others are paired with the doped film's anions. Those often move so that two or more sites share the vacancy, and another of them, a few Å away, could then as well have been given.", "with_the_dopants": {"in the top layer": {"search": "PET-MAD relaxed 806 starts, of which 0 left the phase, and r²SCAN+rVV10 relaxed 3. Of PET-MAD's starts, 10 came from the forms that like dopants or hosts take. The others ended +0.00 and +0.07 eV from this one.", "r²SCAN+rVV10_change_in_the_bonds_far_from_them_A": 0.01, "that_change_in_each_layer_from_the_top_A": [0.58, 0.11, 0.04, 0.02, 0.01, 0.01], "solution_energy_eV_per_Sc": {"r²SCAN+rVV10": -0.166, "r²SCAN": -0.128, "PBEsol": -0.187, "LDA": -0.265, "one-shot HSE06": -0.102, "methods_agree_on_the_sign": "yes"}, "change_from_the_undoped_film_in_the_top's_vacuum_over_the_bottom's_eV": {"PBEsol": -0.27, "LDA": -0.27}, "the_film's_own_edges_eV": {"r²SCAN+rVV10": {"top": {"ionisation_energy": 7.15, "electron_affinity": 2.97}, "bottom": {"ionisation_energy": 7.4, "electron_affinity": 3.22}, "gap": 4.18}, "one-shot HSE06": {"top": {"ionisation_energy": 7.92, "electron_affinity": 2.53}, "bottom": {"ionisation_energy": 8.17, "electron_affinity": 2.78}, "gap": 5.39}}, "r²SCAN+rVV10_sites": [{"what": "Sc", "depth_under_the_top_layer_A": 0.16, "coordination": 4.3, "bond_A": 2.013, "bader_charge_e": 2.06}, {"what": "Sc", "depth_under_the_top_layer_A": 0.15, "distances_to_those_before_A": [3.79], "coordination": 3.9, "bond_A": 1.986, "bader_charge_e": 2.03}, {"what": "O vacancy", "depth_under_the_top_layer_A": -1.18, "distances_to_those_before_A": [2.39, 3.01]}]}, "in the second layer": {"search": "PET-MAD relaxed 828 starts, of which 0 left the phase, and r²SCAN+rVV10 relaxed 5. Of PET-MAD's starts, 32 came from the forms that like dopants or hosts take. The others ended +0.00, +0.83, +1.00 and +1.04 eV from this one.", "r²SCAN+rVV10_change_in_the_bonds_far_from_them_A": 0.02, "that_change_in_each_layer_from_the_top_A": [0.65, 0.07, 0.03, 0.02, 0.01], "solution_energy_eV_per_Sc": {"r²SCAN+rVV10": 0.273, "r²SCAN": 0.268, "PBEsol": 0.229, "LDA": 0.214, "one-shot HSE06": 0.219, "methods_agree_on_the_sign": "yes"}, "change_from_the_undoped_film_in_the_top's_vacuum_over_the_bottom's_eV": {"PBEsol": -0.7, "LDA": -0.7}, "the_film's_own_edges_eV": {"r²SCAN+rVV10": {"top": {"ionisation_energy": 6.66, "electron_affinity": 2.71}, "bottom": {"ionisation_energy": 7.41, "electron_affinity": 3.46}, "gap": 3.95}, "one-shot HSE06": {"top": {"ionisation_energy": 7.43, "electron_affinity": 2.41}, "bottom": {"ionisation_energy": 8.18, "electron_affinity": 3.16}, "gap": 5.02}}, "r²SCAN+rVV10_sites": [{"what": "Sc", "depth_under_the_top_layer_A": 2.18, "coordination": 6.2, "bond_A": 2.164, "bader_charge_e": 2.1}, {"what": "Sc", "depth_under_the_top_layer_A": 2.36, "distances_to_those_before_A": [5.05], "coordination": 6.0, "bond_A": 2.133, "bader_charge_e": 2.11}, {"what": "O vacancy", "depth_under_the_top_layer_A": -1.15, "distances_to_those_before_A": [3.73, 5.07]}]}, "in the middle": {"search": "PET-MAD relaxed 826 starts, of which 9 left the phase, and r²SCAN+rVV10 relaxed 3. Of PET-MAD's starts, 30 came from the forms that like dopants or hosts take. The others ended +0.16 and +0.16 eV from this one.", "r²SCAN+rVV10_change_in_the_bonds_far_from_them_A": 0.04, "that_change_in_each_layer_from_the_top_A": [0.06, 0.22, 0.3, 0.08, 0.04, 0.02], "solution_energy_eV_per_Sc": {"r²SCAN+rVV10": 0.811, "r²SCAN": 0.772, "PBEsol": 0.719, "LDA": 0.771, "one-shot HSE06": 0.76, "methods_agree_on_the_sign": "yes"}, "change_from_the_undoped_film_in_the_top's_vacuum_over_the_bottom's_eV": {"PBEsol": -0.45, "LDA": -0.45}, "the_film's_own_edges_eV": {"r²SCAN+rVV10": {"top": {"ionisation_energy": 6.93, "electron_affinity": 3.36}, "bottom": {"ionisation_energy": 7.41, "electron_affinity": 3.84}, "gap": 3.57}, "one-shot HSE06": {"top": {"ionisation_energy": 7.7, "electron_affinity": 2.8}, "bottom": {"ionisation_energy": 8.18, "electron_affinity": 3.28}, "gap": 4.9}}, "r²SCAN+rVV10_sites": [{"what": "Sc", "depth_under_the_top_layer_A": 5.53, "coordination": 5.7, "bond_A": 2.104, "bader_charge_e": 2.09}, {"what": "Sc", "depth_under_the_top_layer_A": 5.13, "distances_to_those_before_A": [3.89], "coordination": 5.5, "bond_A": 2.092, "bader_charge_e": 2.08}, {"what": "O vacancy", "depth_under_the_top_layer_A": 4.68, "distances_to_those_before_A": [2.24, 2.23]}]}}, "r²SCAN+rVV10_structure_with_the_dopants_in_the_top_layer": {"cell_A": [[10.174, 0.0, 0.0], [0.0, 5.183, 0.0], [0.0, 0.0, 29.2]], "fractional_positions": {"O": "0.6956 0.7427 0.7608; 0.5009 0.2325 0.7540; 0.9555 0.1871 0.7497; 0.4260 0.7000 0.7050; 0.9225 0.6951 0.7003; 0.2264 0.2583 0.6862; 0.7264 0.2646 0.6854; 0.1847 0.7549 0.6730; 0.6894 0.7688 0.6701; 0.4819 0.2734 0.6616; 0.9855 0.2834 0.6542; 0.4569 0.8076 0.6148; 0.9586 0.8032 0.6119; 0.2689 0.2536 0.5955; 0.7684 0.2555 0.5934; 0.2256 0.7416 0.5842; 0.7245 0.7465 0.5830; 0.5356 0.1928 0.5655; 0.0407 0.1790 0.5636; 0.4973 0.6860 0.5247; 0.9965 0.6781 0.5242; 0.3123 0.2425 0.5049; 0.8119 0.2425 0.5038; 0.2665 0.7545 0.4946; 0.7669 0.7533 0.4937; 0.5813 0.3158 0.4743; 0.0834 0.3179 0.4738; 0.5383 0.8164 0.4349; 0.0381 0.8184 0.4349; 0.3530 0.2574 0.4154; 0.8530 0.2569 0.4148; 0.3086 0.7454 0.4035; 0.8088 0.7457 0.4031; 0.6228 0.1834 0.3848; 0.1235 0.1821 0.3847; 0.0800 0.6794 0.3441; 0.5802 0.6805 0.3440; 0.3869 0.2327 0.3273; 0.8870 0.2327 0.3270; 0.3523 0.7465 0.3098; 0.8524 0.7465 0.3094; 0.1538 0.2956 0.2963; 0.6537 0.2959 0.2962; 0.1230 0.8022 0.2506; 0.6225 0.8025 0.2505; 0.3957 0.2905 0.2394; 0.8957 0.2905 0.2392", "Hf": "0.8125 0.9712 0.7254; 0.5911 0.5103 0.7211; 0.3288 0.5453 0.6433; 0.8361 0.5428 0.6393; 0.1188 0.0305 0.6283; 0.6157 0.0465 0.6264; 0.3764 0.9556 0.5520; 0.8790 0.9554 0.5505; 0.1591 0.4543 0.5376; 0.6593 0.4589 0.5366; 0.4190 0.5419 0.4617; 0.9203 0.5402 0.4611; 0.2019 0.0418 0.4477; 0.7016 0.0421 0.4473; 0.4633 0.9543 0.3712; 0.9636 0.9548 0.3709; 0.2424 0.4559 0.3582; 0.7425 0.4561 0.3579; 0.5072 0.5335 0.2785; 0.0073 0.5330 0.2784; 0.2753 0.0445 0.2704; 0.7753 0.0447 0.2702", "Sc": "0.3816 0.0661 0.7126; 0.0585 0.4284 0.7123"}}, "notes_on_the_results": {"doubts": ["With the dopants in the second layer, the O vacancy has ended at or partly at the top face, so the values there include its own segregation."]}, "run_times": ["a crystal's r²SCAN+rVV10 relaxation in VASP, with steps from PET-MAD, 2 runs (12 to 40 atoms): 473 to 2,091 s each on 16 vCPUs (AMD EPYC).", "a search of the faces with the learned potential PET-MAD, 4 runs (36 to 72 atoms): 132 to 349 s each on 16 vCPUs (AMD EPYC, Intel Xeon).", "a film's r²SCAN+rVV10 relaxation in VASP, with steps from PET-MAD, 16 runs (36 to 72 atoms): 607 to 2,382 s each on 16 vCPUs (AMD EPYC, Intel Xeon).", "a search of the dopants' sites with the learned potential PET-MAD, 12 runs (71 atoms): 228 to 391 s each on 32 vCPUs (AMD EPYC, Intel Xeon).", "a search of the dopants' sites with the learned potential PET-MAD, 14 runs (71 atoms): 14 to 97 s each on 8 vCPUs (AMD EPYC, Intel Xeon).", "a film's single points in VASP, in r²SCAN+rVV10, r²SCAN, PBEsol and the LDA, with Bader's charges by critic2, 4 runs (71 to 72 atoms): 991 to 2,065 s each on 16 vCPUs (AMD EPYC, Intel Xeon).", "a film's one-shot HSE06 single point in VASP, after one in r²SCAN+rVV10, 4 runs (71 to 72 atoms): 529 to 950 s each on 16 vCPUs (AMD EPYC, Intel Xeon).", "a crystal's single points in VASP, in r²SCAN+rVV10, r²SCAN, PBEsol and the LDA, with Bader's charges by critic2 (24 atoms): 471 s on 8 vCPUs (AMD EPYC).", "a crystal's one-shot HSE06 single point in VASP, after one in r²SCAN+rVV10, 2 runs (24 to 40 atoms): 163 to 729 s each on 16 vCPUs (AMD EPYC).", "a crystal's single points in VASP, in r²SCAN+rVV10, r²SCAN, PBEsol and the LDA, with Bader's charges by critic2, 2 runs (12 to 40 atoms): 176 to 1,396 s each on 16 vCPUs (AMD EPYC).", "a crystal's one-shot HSE06 single point in VASP, after one in r²SCAN+rVV10 (12 atoms): 135 s on 8 vCPUs (AMD EPYC)."]}